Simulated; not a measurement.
{"formula": "CoRh2Ir", "space_group": "I-4m2", "property": "relaxed structure and formation energy", "method": {"name": "r²SCAN", "program": "dft", "known_error": "On magnetic metals in our tests, it missed measured formation enthalpies by 0.08 eV per atom and volumes by 2% on average. Its competing phases and elements may have used any of our builds. Put on one zero, their energies agreed within 0.13 meV per atom in nine of ten, but about one magnetic run in fifty ended in another state."}, "notes": ["A learned potential took the relaxation's first steps, and DFT finished it. No distortion of lower symmetry was looked for, except any that an order of spins or orbitals brings, so the crystal may be unstable against one.", "The values with spin–orbit coupling rest on a further run, with no atom moved and the spins started along c. All the others leave it out.", "The hull is built from a list of measured and predicted phases of these elements, in the same method. Most of those were relaxed by a learned potential and then loosely by DFT, which in a few left the potential's cell as it was.", "In our tests the cohesive energies of 22 transition metals missed by 0.4 eV per atom on average, and a compound carries its elements' errors in proportion.", "The states at the Fermi level are averaged over about 0.1 eV.", "A label such as Rh1 counts that element's sites, in the structure's order.", "The formation energy is relative to ferromagnetic fcc Co (lower in r²SCAN than its usual form), fcc Rh and fcc Ir.", "Our list of phases has no other structure of this formula, so none was compared.", "r²SCAN puts the magnetic metals Cr, Fe and Co too low in energy beside many of their compounds, so one that has been made can seem unstable, most of all where that element is among its competing phases. In our tests, the formation energies of CoSb, Co₂P, Zr₂Co, HfCo₂, FeGe, FeSi and Cr₃Si lay about 0.1 to 0.2 eV per atom above measured ones, but those of Pt's alloys with Cr or Fe (CrPt₃, FePt, FePt₃ and Fe₃Pt) lay about as far below.", "r²SCAN can give a metal moments that are too large, or that the real one lacks, and can choose the wrong order."], "values": {"formation_energy_eV_per_atom": 0.0, "energy_above_hull_meV_per_atom": 28, "cohesive_energy_eV_per_atom": 5.68, "band_gap_eV": 0.0, "states_at_fermi_level_per_eV_per_atom": 0.75, "unenhanced_sommerfeld_coefficient_mJ_per_K2_per_mol_of_atoms": 1.76, "density_g_per_cm3": 14.24, "volume_Å3_per_atom": 13.32, "magnetic_order": "ferromagnetic", "kind_of_order_is_decided_in_this_method": true, "net_moment_μB_per_formula_unit": 2.79, "formation_energy_with_spin_orbit_eV_per_atom": -0.005, "band_gap_with_spin_orbit_eV": 0.0, "states_at_fermi_level_with_spin_orbit_per_eV_per_atom": 0.78, "dimensions_of_bonding": 3, "is_polar": false, "nearest_neighbours_Å": {"Co–Ir": 2.65, "Co–Rh": 2.65, "Rh–Rh": 2.65}, "neighbours": {"Co": "8 Rh (4 at 2.65 and 4 at 2.68 Å) and 4 Ir at 2.65 Å [cuboctahedron]", "Rh1": "4 Rh at 2.65 Å, 4 Ir at 2.65 Å and 4 Co at 2.68 Å [cuboctahedron]", "Rh2": "4 Co at 2.65 Å, 4 Rh at 2.65 Å and 4 Ir at 2.68 Å [cuboctahedron]", "Ir": "4 Co at 2.65 Å and 8 Rh (4 at 2.65 and 4 at 2.68 Å) [cuboctahedron]"}, "shortest_distances_of_other_pairs_Å": {"Co–Co": 3.79, "Ir–Ir": 3.79}, "lowest_mixture_of_other_formulas": [{"formula": "Co7Rh6", "space_group": "R-3m", "share_of_atoms": 0.464, "formation_energy_eV_per_atom": -0.029, "structure_is_from": "our own calculations"}, {"formula": "Rh4Ir5", "space_group": "I4/mmm", "share_of_atoms": 0.321, "formation_energy_eV_per_atom": -0.028, "structure_is_from": "OQMD"}, {"formula": "Rh2Ir", "space_group": "Immm", "share_of_atoms": 0.214, "formation_energy_eV_per_atom": -0.025, "structure_is_from": "Alexandria"}], "energy_above_that_mixture_meV_per_atom": 28}, "structure": {"cell": {"a": 3.792, "c": 7.413}, "sites": [["Co", "2a", 0, 0, 0], ["Rh", "2b", 0, 0, 0.5], ["Rh", "2c", 0, 0.5, 0.25], ["Ir", "2d", 0, 0.5, 0.75]], "relaxed_in": "r²SCAN", "before_relaxation": {"source": "a calculated one from the Alexandria database", "space_group": "I-4m2", "cell": {"a": 3.797, "c": 7.534}, "sites": [["Co", "2a", 0, 0, 0], ["Rh", "2b", 0, 0, 0.5], ["Rh", "2c", 0, 0.5, 0.25], ["Ir", "2d", 0, 0.5, 0.75]]}}, "run_times": {"relaxation_and_ground_state": ["The learned potential PET-OMat, first guess at the structure, which DFT may not use (4 atoms): 10 s on 4 vCPUs (Intel Xeon).", "r²SCAN single point, 8 runs: from 6 s (4 atoms, 200 k-points, spin-polarised) to 43 s (8 atoms, 432 k-points, spin-polarised, light settings) on 4 vCPUs (Intel Xeon), summing to 2.7 min.", "r²SCAN single point, 6 runs (spin-polarised): from 17 s (16 atoms, 243 k-points, light settings) to 65 s (16 atoms, 432 k-points) on 16 vCPUs (Intel Xeon), summing to 3.6 min.", "r²SCAN relaxation (4 atoms, 800 k-points, spin-polarised, 5 steps): 35 s on 4 vCPUs (Intel Xeon).", "r²SCAN relaxation, 3 runs (spin-polarised): from 22 s (4 atoms, 3,888 k-points, 4 steps) to 55 s (16 atoms, 200 k-points, 4 steps) on 16 vCPUs (Intel Xeon), summing to 1.9 min.", "r²SCAN single point with band energies (4 atoms, 3,888 k-points, bands at 336 k-points, spin-polarised): 30 s on 16 vCPUs (Intel Xeon).", "r²SCAN single point with density of states (4 atoms, 15×15×15 k-mesh, spin-polarised): 26 s on 16 vCPUs (Intel Xeon).", "r²SCAN+SOC single point with density of states (4 atoms, 15×15×15 k-mesh): 63 s on 16 vCPUs (Intel Xeon).", "Together these used 2.2 vCPU-hours."]}}